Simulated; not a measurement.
{"material": "amorphous Zn₇₅Sn₁₆Zr₉ oxide", "family": "amorphous oxide semiconductors", "design": {"base": "Zn", "second": "Sn", "second_percent": 16, "third": "Zr", "third_percent": 9, "fourth": null, "fourth_percent": 0}, "nominal_atomic_percent": {"O": 55.56, "Sn": 7.11, "Zn": 33.33, "Zr": 4.0}, "method": "One cell of this glass, which learned potentials quenched from the melt and DFT then relaxed. One cell's values scatter about the glass's. Springs kept the hot anions from pairing. So fast a quench leaves more disorder than a real glass has, and the composition may really crystallise or unmix. VASP then calculated the cells in r²SCAN+rVV10 at one k-point, without spin. A cell counts as relaxed if no force is over 0.15 eV/Å. A learned potential proposes how the ions follow a strain or a field, and directions in which it slides are pinned. That can leave one cell's modulus a fifth too high. The moduli are Voigt's averages, an upper bound. Neighbours are counted within 1.32 times the cation's usual distance to its three nearest anions, and their means are over the cations. The mean bond length averages each kind of bond's median. The formation energy is from the elements' crystals and molecules, whose runs had their own cutoff and k-meshes, with no correction. The electrons' responses are plain r²SCAN's. ε∞ is from our DFT code, by perturbation theory on a 3×3×3 mesh, with the cells as VASP had relaxed them. The ions' part of κ is VASP's, with Born charges from a finite field at one k-point. The spectrum is VASP's, of independent electrons on a 3×3×3 mesh, with the empty bands raised by HSE06's shift. Tauc's line is fitted where α is 30,000 to 200,000 per cm, and no gap is given where it ends well below the cells' lowest transitions. The index is at 633 nm, from our DFT code's ε∞, with that spectrum's dispersion.", "check_against_measurements": {"summary": "Against measurements on dense films and bulk glasses of oxides and oxynitrides, this method's mean error, and its root-mean-square error in a change, were: density 1% low and 5% (45 cases); Young's modulus 18% low and 21% (29 cases); index 1% high and 3% (34 cases); dielectric constant κ 3% low and 37% (76 cases); Tauc gap 13% low and 23% (31 cases, and 1 with no value). Over amorphous materials of all sorts, they were 1% high and 2% for 50 bond lengths, and 1% high and 13% for 53 coordination numbers. No formation energy or thermal conductivity was compared. Those cases had ε∞ from VASP's finite field at one k-point, so the index and κ with our DFT code's ε∞ haven't been compared with measurements.", "properties": {"density": {"bar": "met", "least_change_taken_as_resolved": "12%"}, "Young's modulus": {"bar": "missed, with an error in a change of 21% (23% among films), against a bar of 11% and 64% for predicting no change", "least_change_taken_as_resolved": "26%"}, "refractive index": {"bar": "missed, with an error in a change of 4.1% among films, against a bar of 3.5% and 19% for predicting no change", "least_change_taken_as_resolved": "7%"}, "dielectric constant κ": {"bar": "missed, with an error in a change of 37% (45% among films), against a bar of 15% and 90% for predicting no change", "least_change_taken_as_resolved": "57%"}, "mean bond length": {"bar": "missed, with an error in a change of 2.7% among films, against a bar of 2% and 22% for predicting no change", "least_change_taken_as_resolved": "4%"}, "mean coordination number": {"bar": "missed, with an error in a change of 13% (15% among films), against a bar of 10% and 69% for predicting no change", "least_change_taken_as_resolved": "17%"}}}, "atoms_in_the_cell": {"O": 55, "Sn": 7, "Zn": 33, "Zr": 4}, "density_g_per_cm3": 6.082, "youngs_modulus_gpa": 106.634, "mean_coordination": 4.818, "mean_bond_length_angstrom": 2.038, "formation_energy_ev_per_atom": -1.86, "static_dielectric_constant": 17.328, "refractive_index": 2.146, "bulk_modulus_gpa": 115.184, "shear_modulus_gpa": 39.62, "electronic_dielectric_constant": 4.396, "hse06_gap_between_levels_at_gamma_ev": 2.642, "failures": [], "structure_from_the_learned_potential": {"cubic_cell_side_angstrom": 10.521, "positions_angstrom": {"O": [[4.914, 7.139, 3.41], [7.673, 4.413, 8.967], [8.974, 6.905, 9.425], [10.239, 5.319, 7.486], [9.434, 2.581, 6.198], [4.815, 5.32, 5.464], [10.289, 2.399, 8.939], [0.221, 7.145, 4.468], [9.586, 0.054, 7.008], [5.778, 8.252, 5.996], [8.503, 7.617, 6.725], [3.175, 6.311, 7.635], [9.852, 6.678, 1.558], [0.82, 4.356, 0.494], [2.048, 4.912, 5.446], [2.752, 2.352, 2.861], [2.938, 7.926, 5.038], [6.216, 9.763, 3.462], [5.686, 3.316, 0.621], [3.288, 10.214, 3.332], [4.455, 0.811, 0.948], [7.592, 4.99, 5.933], [4.169, 5.958, 0.105], [2.164, 1.565, 10.505], [7.085, 4.172, 3.343], [1.14, 9.893, 5.362], [4.919, 0.827, 8.588], [10.237, 4.155, 3.541], [0.875, 9.171, 2.124], [5.463, 8.483, 0.494], [6.298, 6.564, 8.581], [4.926, 3.919, 8.257], [8.752, 3.834, 1.054], [6.625, 0.901, 6.432], [4.113, 10.336, 5.844], [5.241, 2.009, 3.803], [7.801, 7.027, 3.663], [2.286, 5.459, 2.758], [8.336, 8.853, 0.92], [7.178, 9.322, 8.759], [6.823, 6.079, 0.753], [0.856, 7.838, 7.453], [1.92, 3.974, 8.118], [1.411, 1.943, 5.092], [2.434, 9.434, 0.13], [0.268, 1.258, 2.021], [1.555, 6.951, 10.241], [7.434, 0.92, 1.369], [4.099, 8.753, 8.176], [4.042, 2.731, 6.007], [7.583, 1.544, 9.202], [10.042, 9.683, 9.634], [9.163, 9.73, 4.024], [8.511, 1.72, 3.986], [2.01, 0.171, 7.883]], "Sn": [[4.598, 8.905, 4.362], [8.266, 5.834, 7.63], [7.19, 7.773, 10.09], [5.815, 4.876, 9.806], [3.328, 1.361, 4.642], [5.705, 9.841, 7.424], [3.433, 4.465, 6.89]], "Zn": [[8.697, 3.001, 9.815], [9.705, 5.405, 0.061], [9.072, 0.552, 2.448], [8.28, 10.517, 10.172], [5.145, 6.822, 1.604], [8.284, 1.502, 7.394], [0.717, 6.258, 6.05], [1.582, 3.652, 3.973], [0.378, 5.927, 2.99], [8.041, 5.613, 2.31], [0.345, 0.619, 8.625], [5.773, 10.136, 1.575], [0.244, 3.426, 7.248], [3.223, 0.332, 9.407], [5.392, 2.257, 7.344], [5.841, 1.568, 10.167], [1.481, 3.086, 9.746], [10.459, 3.141, 1.839], [2.386, 5.49, 0.855], [7.294, 2.819, 1.972], [9.055, 7.95, 4.945], [8.653, 3.725, 4.698], [4.442, 2.512, 1.95], [3.597, 7.987, 10.029], [3.329, 6.1, 4.253], [5.609, 3.782, 4.572], [7.844, 8.727, 2.798], [9.579, 8.74, 7.849], [6.8, 0.909, 4.418], [1.384, 6.096, 8.523], [4.881, 7.046, 7.308], [1.325, 8.658, 3.903], [6.511, 6.376, 4.94]], "Zr": [[0.202, 8.282, 0.497], [2.3, 9.06, 6.83], [10.162, 0.787, 5.197], [2.146, 0.394, 1.595]]}}, "structure_relaxed_by_dft": {"cubic_cell_side_angstrom": 10.495, "positions_angstrom": {"O": [[4.876, 7.102, 3.413], [7.764, 4.49, 9.087], [8.993, 6.914, 9.459], [10.365, 5.261, 7.539], [9.462, 2.58, 6.047], [4.824, 5.428, 5.621], [10.17, 2.398, 8.814], [0.205, 7.132, 4.468], [9.589, 0.036, 6.773], [5.788, 8.25, 5.956], [8.557, 7.58, 6.742], [3.159, 6.095, 7.893], [9.69, 6.567, 1.606], [0.81, 4.318, 0.528], [2.097, 4.907, 5.5], [2.722, 2.37, 2.788], [2.932, 7.909, 5.062], [6.144, 9.756, 3.386], [5.7, 3.345, 0.643], [3.324, 10.181, 3.261], [4.325, 0.913, 0.836], [7.632, 4.96, 6.002], [4.137, 5.956, 0.13], [1.792, 1.453, 10.457], [7.01, 4.25, 3.4], [1.195, 9.955, 5.2], [4.913, 0.798, 8.536], [10.234, 4.134, 3.555], [0.86, 9.065, 2.06], [5.439, 8.483, 0.474], [6.268, 6.551, 8.557], [5.01, 3.844, 8.276], [8.744, 3.662, 1.106], [6.657, 0.862, 6.385], [4.101, 10.351, 5.788], [5.249, 2.018, 3.67], [7.759, 7.053, 3.735], [2.278, 5.447, 2.797], [8.3, 8.807, 0.925], [7.161, 9.29, 8.72], [6.797, 6.091, 0.777], [0.904, 7.895, 7.376], [2.095, 3.344, 7.938], [1.505, 2.001, 5.105], [2.555, 9.425, 0.131], [0.266, 1.175, 2.339], [1.436, 6.95, 10.307], [7.324, 0.885, 1.244], [4.059, 8.681, 8.049], [4.247, 2.794, 5.886], [7.505, 1.575, 9.052], [9.958, 9.663, 9.605], [9.08, 9.734, 3.947], [8.374, 1.791, 3.81], [2.002, 0.248, 7.904]], "Sn": [[4.581, 8.872, 4.342], [8.366, 5.813, 7.665], [7.152, 7.75, 10.048], [5.815, 4.891, 9.799], [3.381, 1.4, 4.561], [5.696, 9.797, 7.379], [3.452, 4.363, 6.954]], "Zn": [[8.646, 2.912, 9.827], [9.568, 5.269, 0.104], [8.952, 0.517, 2.338], [8.169, 0.007, 10.062], [5.109, 6.828, 1.612], [8.404, 1.486, 7.329], [0.761, 6.257, 6.035], [1.622, 3.687, 3.979], [0.352, 5.905, 2.999], [7.965, 5.653, 2.371], [0.491, 0.677, 8.962], [5.601, 10.17, 1.53], [0.365, 3.308, 7.108], [3.248, 0.4, 9.439], [5.515, 2.229, 7.329], [5.825, 1.629, 10.107], [1.429, 3.157, 9.676], [10.471, 3.054, 1.892], [2.355, 5.503, 0.88], [7.275, 2.778, 2.108], [9.039, 8.012, 4.948], [8.625, 3.764, 4.675], [4.39, 2.605, 1.884], [3.624, 7.96, 9.955], [3.343, 6.082, 4.299], [5.593, 3.793, 4.646], [7.722, 8.699, 2.786], [9.596, 8.842, 7.76], [6.766, 0.89, 4.401], [1.322, 6.296, 8.531], [4.791, 6.956, 7.24], [1.332, 8.591, 3.858], [6.542, 6.375, 5.046]], "Zr": [[10.485, 8.179, 0.516], [2.284, 9.216, 6.763], [10.172, 0.844, 5.0], [2.108, 0.314, 1.6]]}}, "run_times": ["r²SCAN response to a field in our DFT code, 4 runs (99 atoms): 26 to 30 s each on one H100."]}